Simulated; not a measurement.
{"formula": "Cu3Mn2F12·12H2O", "space_group": "P-1", "property": "a calculation that gave no result", "of": {"calculation": "magnetocrystalline anisotropy", "settings": {"functional": "r2SCAN", "self-consistent": false}}, "method": {"name": "magnetocrystalline anisotropy, for the crystal as relaxed in r²SCAN+U (U = 3 eV on Cu and 1.7 eV on Mn)", "program": "dft"}, "notes": ["The remaining notes are on the crystal's structure and ground state.", "In our tests on ten oxides and oxychlorides of divalent Cu, the gap in r²SCAN with a U missed measured ones by 0.4 eV on average, and was from 1.0 too narrow to 0.4 too wide.", "r²SCAN+U can choose the wrong magnetic order, or give one to a crystal that really has none.", "Where Cu is beyond divalent, the gap and the moments can be false: r²SCAN with a U gave both to LaCuO₃, whose films are paramagnetic metals (Wang et al., arXiv:2504.07369, 2025)."], "caution": "The crystal's structure or ground state is in some doubt; see the notes after the results.", "structure": {"cell": {"a": 7.49, "b": 7.492, "c": 8.068, "alpha": 89.55, "beta": 87.94, "gamma": 87.23}, "sites": [["Cu", "1a", 0, 0, 0], ["Cu", "1e", 0.5, 0.5, 0], ["Cu", "1f", 0.5, 0, 0.5], ["Mn", "1d", 0.5, 0, 0], ["Mn", "1g", 0, 0.5, 0.5], ["O", "2i", 0.0273, 0.24, 0.0983], ["O", "2i", 0.0754, 0.0956, 0.7833], ["O", "2i", 0.2483, 0.9626, 0.4497], ["O", "2i", 0.2538, 0.5087, 0.9108], ["O", "2i", 0.4255, 0.596, 0.2158], ["O", "2i", 0.4804, 0.2453, 0.4149], ["H", "2i", 0.0163, 0.2103, 0.754], ["H", "2i", 0.026, 0.2342, 0.2231], ["H", "2i", 0.1395, 0.2907, 0.0626], ["H", "2i", 0.2067, 0.1074, 0.7719], ["H", "2i", 0.167, 0.0682, 0.4358], ["H", "2i", 0.1787, 0.8784, 0.5153], ["H", "2i", 0.1691, 0.6105, 0.9322], ["H", "2i", 0.2555, 0.492, 0.7901], ["H", "2i", 0.2966, 0.6035, 0.2444], ["H", "2i", 0.3955, 0.3289, 0.4726], ["H", "2i", 0.4522, 0.2477, 0.2968], ["H", "2i", 0.4717, 0.7163, 0.2303], ["F", "2i", 0.0109, 0.2359, 0.4088], ["F", "2i", 0.088, 0.5867, 0.2939], ["F", "2i", 0.2284, 0.4586, 0.5766], ["F", "2i", 0.282, 0.9047, 0.0333], ["F", "2i", 0.4121, 0.2207, 0.0987], ["F", "2i", 0.4195, 0.1035, 0.7664]], "relaxed_in": "r²SCAN+U (U = 3 eV on Cu and 1.7 eV on Mn)", "starting_structure": "a measured one from the Crystallography Open Database"}, "ground_state": {"method": "r²SCAN+U", "program": "dft", "energy_above_hull_meV_per_atom": 0, "magnetic_order": "ferrimagnetic", "kind_of_order_is_decided_in_this_method": false}, "notes_on_the_results": {"notes": ["The anisotropy is not settled, since the spins' response to spin–orbit coupling comes out unstable. An unstable response may be the method's fault, or the calculated collinear order may be no minimum.", "The remaining notes are on the crystal's structure and ground state.", "The magnetic order is undecided, since the lowest states are too close to rank with confidence.", "The gap depends on the order: in r²SCAN+U and on the same k-points, another state, with opposed spins and no net moment, has a gap that is 0.13 eV wider."]}, "run_times": {"this_calculation": ["r²SCAN single point with force-theorem magnetic anisotropy, stopped by an error, 3 runs (53 atoms, 3×3×3 k-mesh, spin-polarised): 94 s to 6.9 min each on 16 vCPUs (AMD EPYC), summing to 10 min."]}}